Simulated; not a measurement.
{"formula": "Ta3B2", "space_group": "P4/mbm", "property": "surface energy and work function", "of": {"face": "(1 0 0)", "termination": "Ta, with B at 0.42 Å beneath it as cut"}, "method": {"name": "r²SCAN on a slab", "program": "dft", "known_error": "In our r²SCAN tests, work functions were 0.2 eV too low on average and up to 0.7 (37 faces of 16 crystals), and five elements' mean surface energies within 21% of measurement; compounds' are untested."}, "notes": ["The surface stress is rough: in our test on one face of a metal, it went from 0.8 to 1.9 N/m with the mesh and the thickness.", "The cut breaks 39.3 Ta–Ta (2.81 to 3.22 Å) and 29.5 Ta–B (2.49 to 2.51 Å) bonds per nm², for the two new faces together.", "The slab is bare and stoichiometric. A learned potential (PET-OMat) chose its cut and starting positions, from which r²SCAN relaxed it. A reconstruction may have been missed, and no other thickness was tried.", "The values leave out spin–orbit coupling."], "values": {"surface_energy_J_per_m2": 3.55, "work_function_eV": 4.15, "tensile_surface_stress_averaged_over_directions_N_per_m": 2.9, "outer_atoms_move_out_from_slab_middle_A": {"Ta": -0.17}}, "structure": {"cell": {"a": 6.183, "c": 3.289}, "sites": [["Ta", "2a", 0, 0, 0], ["Ta", "4h", 0.177, 0.677, 0.5], ["B", "4g", 0.3915, 0.8915, 0]], "relaxed_in": "r²SCAN", "starting_structure": "a calculated one from the Materials Project", "slab": {"atoms": 30, "thickness_A": 18.5, "surface_cell": {"a": 3.29, "b": 6.18, "gamma": 90.0}}}, "ground_state": {"method": "r²SCAN", "program": "dft", "energy_above_hull_meV_per_atom": 0, "magnetic_order": "none"}, "run_times": {"this_property": ["The learned potential PET-OMat, first guess at the structure, which DFT may not use (10 atoms): 9 s on 4 vCPUs (AMD EPYC).", "The learned potential PET-OMat, screening and relaxations of candidate slabs, 4 runs (at most 112 atoms): from 30 s (1 face) to 3.0 min (11 faces) on 16 vCPUs, summing to 4.9 min.", "r²SCAN relaxation in a fixed cell, 4 runs (cell with vacuum): from 3.0 min (30 atoms, 66 k-points, 5 steps) to 18 min (60 atoms, 33 k-points, 7 steps) on 16 vCPUs, summing to 29 min.", "r²SCAN single point, 8 runs: from 10 s (10 atoms, 1,683 k-points) to 6.0 min (60 atoms, 68 k-points, cell with vacuum) on 16 vCPUs, summing to 11 min.", "Together these used 12 vCPU-hours.", "These runs were for 4 cuts of its faces together."]}}